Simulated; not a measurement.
{"formula": "BaSn", "space_group": "Cmcm", "property": "vacancy", "of": {"defect": "Ba vacancy", "charge": 0}, "method": {"name": "r²SCAN supercell, relaxed in a fixed cell", "program": "dft", "known_error": "In 25 pure metals the vacancy's energy was 0.3 eV from the measured one on average and up to 1.1 eV off; no alloy or metallic compound was checked, and of magnetic compounds only two oxides, whose O vacancies were 0.3 and 0.9 eV too high."}, "notes": ["It is in a supercell of 48 atoms that repeats every 12.6 Å.", "Its cell was run without spin, so no moment was looked for.", "In the compound the chemical potential of Ba is at most its element's, and wherever it is lower, the vacancy costs less by as much.", "The values leave out spin–orbit coupling."], "values": {"formation_energy_with_its_atom_put_in_its_element_eV": 2.28, "the_same_with_no_atom_moved_eV": 2.48, "element_as": "bcc Ba (space group Im-3m)", "change_of_net_moment_muB": null}, "structure": {"cell": {"a": 5.374, "b": 12.63, "c": 4.708}, "sites": [["Ba", "4c", 0, 0.1344, 0.25], ["Sn", "4c", 0, 0.4274, 0.25]], "relaxed_in": "r²SCAN", "starting_structure": "a measured one from the Crystallography Open Database"}, "ground_state": {"method": "r²SCAN", "program": "dft", "energy_above_hull_meV_per_atom": 0, "magnetic_order": "none"}, "notes_on_the_results": {"notes": ["Relaxing moves the nearest atoms: 7 Sn by 0.05 to 0.18 Å outwards; 2 Ba by 0.23 Å inwards.", "A learned potential (PET-OMat) gave DFT its first guess, and found no other low minimum by pushing the atoms around this vacancy."]}, "run_times": {"this_property": ["The learned potential PET-OMat, relaxations of a supercell with a vacancy (47 atoms, 1 defect position): 25 s on 16 vCPUs (AMD EPYC).", "r²SCAN relaxation in a fixed cell, 2 runs (16 k-points): 50 s (47 atoms, 5 steps) and 54 s (48 atoms, 4 steps) on 16 vCPUs (AMD EPYC).", "r²SCAN single point, 2 runs (4 atoms): 8 s (192 k-points) and 18 s (900 k-points) on 4 vCPUs (AMD EPYC).", "r²SCAN single point, 2 runs (47 atoms): 30 s (16 k-points) and 92 s (75 k-points) on 16 vCPUs (AMD EPYC).", "Together these used 69 vCPU-minutes.", "Its runs, timed or not, include those on the perfect crystal, but not any shared ones behind its element's energy."]}}